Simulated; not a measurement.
{"formula": "NaAg2AuCl8", "space_group": "P2/m", "property": "electric field gradients and quadrupole couplings", "method": {"name": "r²SCAN+rVV10", "program": "dft", "known_error": "These runs use the DFT code's usual PAW data, as the ground state did."}, "notes": ["The gradients are for atoms at rest. Vzz is the tensor's principal value of largest size. A coupling is the size of eQVzz/h, for the isotope's tabulated quadrupole moment Q (Stone, IAEA, INDC(NDS)-0833, 2021). A site's number counts its element's sites in the structure's order.", "Spin–orbit coupling is left out, which can move the gradients at and beside Au. In our tests it moved some heavy elements' by next to nothing, and Bi's in Bi₂Se₃ by over half.", "The gradients are those of the magnetic state, whose order, uneven filling of the orbitals or slight distortion can give a site a gradient or an asymmetry that the structure's symmetry forbids. Where it makes a site's atoms differ, the largest is given. An NQR line leaves out the hyperfine field of that order, which would split it.", "The remaining notes are on the crystal's structure and ground state.", "Without a U, the gap in r²SCAN+rVV10 of a compound with moments on an open d shell can be several times too narrow.", "r²SCAN+rVV10 can choose the wrong magnetic order, or give one to a crystal that really has none."], "caution": "The crystal's structure or ground state is in some doubt; see the notes after the results.", "values": {"sites": {"Na": {"Vzz_1e21_V_per_m2": 1.32, "asymmetry": 0.64, "isotope": "23Na", "quadrupole_coupling_size_MHz": 3.33, "highest_NQR_line_MHz": 1.77}, "Ag": {"Vzz_1e21_V_per_m2": -4.24, "asymmetry": 0.76}, "Au": {"Vzz_1e21_V_per_m2": -8.81, "asymmetry": 0.28, "Vzz_axis": "at 88° to its shortest bond (to Cl)", "isotope": "197Au", "quadrupole_coupling_size_MHz": 117, "highest_NQR_line_MHz": 59.0}, "Cl1": {"Vzz_1e21_V_per_m2": -14.5, "asymmetry": 0.72, "isotope": "35Cl", "quadrupole_coupling_size_MHz": 28.7, "highest_NQR_line_MHz": 15.6}, "Cl2": {"Vzz_1e21_V_per_m2": -17.9, "asymmetry": 0.1, "isotope": "35Cl", "quadrupole_coupling_size_MHz": 35.4, "highest_NQR_line_MHz": 17.8}, "Cl3": {"Vzz_1e21_V_per_m2": 28.7, "asymmetry": 0.09, "isotope": "35Cl", "quadrupole_coupling_size_MHz": 56.7, "highest_NQR_line_MHz": 28.4}}}, "structure": {"cell": {"a": 6.005, "b": 7.329, "c": 6.901, "beta": 91.05}, "sites": [["Na", "1a", 0, 0, 0], ["Ag", "2l", 0.5, 0.253, 0.5], ["Au", "1b", 0, 0.5, 0], ["Cl", "2m", 0.279, 0, 0.6379], ["Cl", "2n", 0.2673, 0.5, 0.6231], ["Cl", "4o", 0.2367, 0.2803, 0.1286]], "relaxed_in": "r²SCAN+rVV10", "starting_structure": "a calculated one from the Alexandria database"}, "ground_state": {"method": "r²SCAN+rVV10", "program": "dft", "energy_above_hull_meV_per_atom": 32, "magnetic_order": "antiferromagnetic"}, "notes_on_the_results": {"notes": ["By Löwdin's projections in the DFT code, Au's d orbitals hold 9.23 electrons, and dxy + dx²−y² − (dxz + dyz)/2 − dz² is −0.59, with z along the axis of Vzz. These counts move charge from anions to cations, so they compare only between sites with like neighbours, and to about 0.03 electron. A positive imbalance makes Vzz more positive, but uneven p orbitals, which aren't counted, often outweigh it.", "The gradient at Au is less sure than the known error says. Those of linear gold(I) were 11 to 38% too small, and those of square-planar gold(III) up to 1.9 mm/s off, most of all where the measured one is near zero.", "The remaining notes are on the crystal's structure and ground state.", "The crystal's strongest bonds, judged by their lengths, formed layers before its relaxation, and now form a three-dimensional network."]}, "run_times": {"this_property": ["r²SCAN+rVV10 single point with electric field gradients (24 atoms, 64 k-points, spin-polarised): 36 s on 16 vCPUs (Intel Xeon).", "r²SCAN+rVV10 single point (24 atoms, 64 k-points, spin-polarised): 1.7 min on 16 vCPUs (Intel Xeon).", "Together these used 36 vCPU-minutes."]}}